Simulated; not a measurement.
{"formula": "SrCu2GeS4", "space_group": "P3_221", "property": "point defect", "of": {"defect": "Mg on Cu's site"}, "method": {"name": "r²SCAN supercell at one k-point, searched from several starting structures in PBEsol, corrected for its size, and set against HSE06's band edges", "program": "VASP 6.6.1, with our DFT code for the band edges and the permittivity, and pydefect 0.10.1 for the correction", "known_error": "Twenty donors' levels were 0.15 eV from measured ones on average, but the seven deeper than 0.1 eV were 0.4 off and the worst 1.4; formation energies were 0.5 eV off for Schottky and Frenkel pairs, nearly all in halides, and a like calculation of neutral oxygen vacancies was 0.8 eV off."}, "notes": ["This Mg has its usual valence at a charge of +1, so at −1 the last electrons may be trapped on the host's atoms beside it, or lie in its own 3s shell. Only the nearest neighbours are listed, so longer bonds may be left out.", "The remaining notes are on the crystal's structure and ground state.", "r²SCAN puts Cu's and Ag's filled d levels too high, so such a compound's gap is typically 0.6 to 1.1 eV too narrow, and can close."], "caution": "Some of these results are doubtful; see the notes after them.", "values": {"host_band_gap_eV": 2.39, "stable_charges": [1, -1], "further_charges_may_be_stable": true, "transition_levels": [{"charges": "+1/-1", "above_valence_band_eV": 1.87, "below_conduction_band_eV": 0.51}], "formation_energy_with_fermi_level_at_valence_band_top_eV": {"+1": -0.1, "-1": 3.64}, "formation_energy_with_fermi_level_in_mid_gap_eV": 1.09, "growth_for_these_energies": {"favours_the_defect": "most", "chemical_potentials_from_elements_at_0_K_eV": {"Mg": -2.65, "Cu": -0.21}, "in_equilibrium_with": ["elemental Ge", "solid Sr₂GeS₄ from the Materials Project", "solid MgS from the Materials Project"]}}, "structure": {"cell": {"a": 6.138, "c": 15.208}, "sites": [["Sr", "3a", 0.4454, 0, "2/3"], ["Cu", "6c", 0.0752, 0.4237, 0.5782], ["Ge", "3b", 0.2854, 0, "1/6"], ["S", "6c", 0.0371, 0.5277, 0.948], ["S", "6c", 0.1022, 0.7674, 0.5022]], "relaxed_in": "r²SCAN", "starting_structure": "a measured one from the Crystallography Open Database"}, "ground_state": {"method": "r²SCAN", "program": "our DFT code", "energy_above_hull_meV_per_atom": 0, "magnetic_order": "none"}, "notes_on_the_results": {"notes": ["Charges from +1 to −1 were calculated, in a supercell of 72 atoms whose images lie 10.6 Å apart. There, at one mean-value k-point, away from Γ, VASP relaxed 14 defect structures with PBEsol, and then, with r²SCAN, the best at each charge that the defect held. A relaxation stops, often at its first step in the second functional, once it is predicted to gain under 4 meV more in the first or 8 meV in the second, and that gain is counted. One that runs out of steps may have up to 50 meV left. The size correction (after Kumagai and Oba) uses a static permittivity of 10.7 to 11.0 by axis. Of two sites it is on the one that is lowest at a charge of +1, by 0.00 eV in PBEsol. Its other charges were started only there, and on another site its levels may differ.", "Aligned by the mean electrostatic potential, HSE06's valence-band top lies 0.65 eV below r²SCAN's, and its conduction-band bottom 0.19 eV above r²SCAN's, whose gap is 1.54 eV with the supercell's settings. Unless it is said below, a deep level stays put while those edges move, so its depth changes by that edge's shift.", "The level (+1/−1) is where those two charges cross, but the charge 0 may be stable between them, since the search for a trapped electron found only one that has at most a quarter of its orbital on any one atom, and whose depth this method can't give. Such a carrier can still be a small polaron that one atom shares with its neighbours. By r²SCAN or r²SCAN+rVV10, with the self-interaction taken out, most that we examined had over two thirds of their orbital on seven atoms. The charge of −1 may not be stable at all, since the state at a charge of 0 may lie lower.", "At a charge of +1, it has 4 S at 2.37 to 2.44 Å, where Cu had 4 S at 2.29 to 2.34 Å. At a charge of −1, it has 4 S at 2.32 to 2.55 Å, where Cu had 4 S at 2.29 to 2.34 Å (of which 1 S is now 3.41 Å away), and lies 1.2 Å off the site, and one S atom has moved 1.0 Å off its site.", "These further numbers aren't settled. A state at a charge of 0 isn't counted, since a carrier might trap itself more deeply. If it is counted, then by r²SCAN's own states, at +1, 0 and −1, the metastable (+1/0) lies 0.24 eV below the conduction-band bottom. At a charge of 0 the search for a trapped electron found one that is bound by 0.43 eV, but only 24% of it lies on its leading atom. The distortion that traps the electron costs 0.50 eV, so that its light would peak at 1.46 eV.", "With the Fermi level less than 0.10 eV above the valence-band top its energy is below zero, so it would form until it had pushed the Fermi level back.", "The remaining notes are on the crystal's structure and ground state.", "The crystal's relaxation began in space group P3_2 with 24 atoms in the primitive cell, and ended within 0.03 Å of the higher symmetry of space group P3_221.", "An estimate puts this formula's other structure higher. It rests on a stored DFT result in ABINIT's r²SCAN, shifted by a fit to the scale of our DFT code's r²SCAN. Only the shift depends on a structure that a learned potential relaxed."]}, "run_times": {"this_property": ["Our DFT code, r²SCAN single point, 2 runs (24 atoms): 23 s (72 k-points) and 28 s (32 k-points) on 4 vCPUs.", "Our DFT code, HSE06 single point with band energies (24 atoms, 32 k-points, bands at 4 k-points): 4.4 min on 16 vCPUs (AMD EPYC).", "Our DFT code, r²SCAN single point with band energies (24 atoms, 50 k-points, bands at 4 k-points): 16 s on 16 vCPUs (AMD EPYC).", "Our DFT code, r²SCAN DFPT Γ-point phonons, permittivity and Born charges with their ground state (24 atoms, 36 k-points, further k-points of its own for the field's response): 4.0 min on 16 vCPUs (Intel Xeon).", "pydefect, finite-size charge corrections, 21 runs: 2 to 5 s each on 4 vCPUs, summing to 65 s.", "Its runs, timed or not, include those on the perfect crystal, and any on an element, but not those behind its hull of competing phases."]}}